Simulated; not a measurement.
{"formula": "K2Cu3US5", "space_group": "Cmcm", "property": "orbital make-up of the electronic states", "method": {"name": "r²SCAN, with Löwdin's projections of the states", "program": "our DFT code", "known_error": "In our tests on 61 crystals, our DFT code and VASP agreed within 0.05 eV on a centre and 1 point on a share nine times in ten, but another choice of orbitals often changes a share by 10 to 60% of itself, and typically moves a centre by 0.1 eV, or by 0.3 for an early metal's d and 0.7 for a metal's p."}, "notes": ["Our DFT code projects the states on free atoms' orbitals, made orthogonal by Löwdin's method, and our own script averages over energy, so counts and shares are approximate.", "A shell's centre is the mean energy of the middle 80% of its filled states, over all its element's atoms, and its marks are the means around their 10% and 90% points. Its count includes its share of the bonds, so a formally empty shell has one too.", "Energies are from the Fermi level, and states are counted down to −12 eV, or −17 for K 3p, U 6d and S 3p. A shell may have gaps between its marks, so its centre is a mean and needn't be a level. Weight in a distant band can pull a mark far out, and the centre too.", "In reality the 5f states of U are much changed by spin–orbit coupling and by correlation, which are left out, so their figures are only a rough guide.", "Densities of states are of both spins, and are converged to about 5%, except beside narrow peaks and in dips. Those at the Fermi level are averaged over about 0.1 eV, so beside a steep edge they take in its tail.", "The empty d shell of K isn't projected on, though those of Ca, Sr and Ba are. So the other atoms' figures take in part of that weight, and can read up to about a fifth higher than they would beside one of those three.", "The rest of the states lies in shells that aren't named, such as most elements' outer s, or in no orbital, as between the atoms. Most metals' empty p shells aren't projected on, so their neighbours' counts and shares take in part of that weight.", "The d shell of U is wide enough to take in part of the neighbours' states, so its weight in the filled states and at the Fermi level can be too high.", "The remaining notes are on the crystal's structure and ground state.", "A partly filled 5f shell has several states in r²SCAN, and a calculation can end in one that is up to 0.1 eV per atom above the lowest, with another gap and another ranking of the magnetic orders.", "The ground state's moments on uranium are the spins alone, without the orbital moments that spin–orbit coupling brings. The real moments on uranium, and their order, may be quite different, or they may vanish.", "r²SCAN puts the filled 5f levels of uranium too high and the empty ones too low, which can close a gap.", "r²SCAN can give a metal moments that are too large, or that the real one lacks, and can choose the wrong order."], "caution": "The crystal's structure or ground state is in some doubt; see the notes after the results.", "structure": {"cell": {"a": 3.927, "b": 13.953, "c": 17.661}, "sites": [["K", "8f", 0, 0.264, 0.1322], ["Cu", "4c", 0, 0.0531, 0.25], ["Cu", "8f", 0, 0.4593, 0.6454], ["U", "4a", 0, 0, 0], ["S", "4c", 0, 0.6442, 0.25], ["S", "8f", 0, 0.0534, 0.6435], ["S", "8f", 0, 0.3751, 0.5324]], "relaxed_in": "r²SCAN", "starting_structure": "a measured one from the Crystallography Open Database"}, "values": {"filled_shells": {"K 3p": {"electrons_per_atom": 6.0, "centre_eV": -14.17, "lower_mark_eV": -14.3, "upper_mark_eV": -13.8}, "Cu 3d": {"electrons_per_atom": 9.7, "centre_eV": -2.22, "lower_mark_eV": -4.0, "upper_mark_eV": -0.8}, "U 6d": {"electrons_per_atom": 2.6, "centre_eV": null, "lower_mark_eV": null, "upper_mark_eV": -1.6}, "U 5f": {"electrons_per_atom": 2.9, "centre_eV": -1.1, "lower_mark_eV": -3.3, "upper_mark_eV": -0.2}, "S 3p": {"electrons_per_atom": 4.8, "centre_eV": -3.4, "lower_mark_eV": -5.1, "upper_mark_eV": -0.9}}, "states_at_the_fermi_level_per_eV_per_atom": 0.3, "mean_states_per_eV_per_atom_in_ranges_from_the_fermi_level": {"−1.5 to 0 eV": 0.82, "−0.3 to 0 eV": 0.28, "0 to 0.3 eV": 0.18, "0 to 1.5 eV": 0.44}, "shares_at_the_fermi_level_percent": {"U 5f": 45, "S 3p": 25, "Cu 3d": 24, "U 6d": 3, "the rest": 3}, "states_at_the_fermi_level_per_eV_per_atom_of_its_element": {"Cu 3d": 0.26, "U 6d": 0.1, "U 5f": 1.48, "S 3p": 0.16}}, "ground_state": {"method": "r²SCAN", "program": "our DFT code", "energy_above_hull_meV_per_atom": 0, "magnetic_order": "antiferromagnetic", "kind_of_order_is_decided_in_this_method": false}, "notes_on_the_results": {"notes": ["Part of U 6d lies far down, among the s bands, which pull its lower mark down to −13.2 eV, and can pull its centre too, which comes out at −5.27 eV, so neither is given as a value.", "Within 1.5 eV of the Fermi level the density of states, per eV and atom and averaged over about 0.1 eV, is highest (1.40) at −0.45 eV. It stays above half of that from −0.62 to −0.33 eV. Within 1.5 eV of the Fermi level it is lowest (0.042) at +0.45 eV.", "The remaining notes are on the crystal's structure and ground state.", "The magnetic order is undecided, since the lowest states are too close to rank with confidence."]}, "run_times": {"this_property": ["Our DFT code, r²SCAN single point with density of states (44 atoms, 81 k-points, 340-point k-mesh for the density of states, spin-polarised): 5.8 min on 16 vCPUs (AMD EPYC)."]}}